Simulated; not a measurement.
{"formula": "Mg8Pt2Ag", "space_group": "C2/m", "property": "relaxed structure and formation energy", "method": {"name": "r²SCAN", "program": "our DFT code", "known_error": "On alloys and other crystals with few anions or none in our tests, it missed measured formation enthalpies by 0.05 eV per atom and volumes by 1.5% on average. Its competing phases and elements may have used any of our builds. Put on one zero, their energies agreed within 0.13 meV per atom in nine of ten, but about one magnetic run in fifty ended in another state."}, "notes": ["A learned potential took the relaxation's first steps, and DFT finished it. No distortion of lower symmetry was looked for, except any that an order of spins or orbitals brings, so the crystal may be unstable against one.", "The values with spin–orbit coupling rest on a further run, with no atom moved. All the others leave it out. In our tests on six compounds, our DFT code and VASP differed by 0.01 eV per atom on average in the coupling's effect on the formation energy.", "The hull is built from a list of measured and predicted phases of these elements, in the same method. Most of those were relaxed by a learned potential and then loosely by DFT, which in a few left the potential's cell as it was.", "In our tests the cohesive energies of 22 transition metals missed by 0.4 eV per atom on average, and a compound carries its elements' errors in proportion.", "The states at the Fermi level are averaged over about 0.1 eV.", "A label such as Mg1 counts that element's sites, in the structure's order.", "The formation energy is relative to hcp Mg, fcc Pt and fcc Ag.", "Our list of phases has no other structure of this formula, so none was compared."], "values": {"formation_energy_eV_per_atom": -0.406, "energy_above_hull_meV_per_atom": 89, "cohesive_energy_eV_per_atom": 2.94, "band_gap_eV": 0.0, "states_at_fermi_level_per_eV_per_atom": 0.33, "unenhanced_sommerfeld_coefficient_mJ_per_K2_per_mol_of_atoms": 0.78, "density_g_per_cm3": 5.15, "volume_Å3_per_atom": 20.29, "magnetic_order": "none", "formation_energy_with_spin_orbit_eV_per_atom": -0.391, "band_gap_with_spin_orbit_eV": 0.0, "states_at_fermi_level_with_spin_orbit_per_eV_per_atom": 0.33, "dimensions_of_bonding": 3, "is_polar": false, "nearest_neighbours_Å": {"Mg–Pt": 2.62, "Mg–Ag": 2.84}, "neighbours": {"Mg1": "2 Pt at 2.62 Å, 1 Ag at 2.84 Å and 8 Mg (2 at 3.14, 4 at 3.18 and 2 at 3.36 Å)", "Mg2": "2 Pt at 2.68 Å, 1 Ag at 2.87 Å and 8 Mg at 3.06 to 3.36 Å", "Mg3": "2 Pt at 2.66 and 2.67 Å (108° apart), 8 Mg at 2.97 to 3.32 Å and 2 Ag at 3.23 and 3.27 Å", "Pt": "8 Mg at 2.62 to 2.68 Å [square antiprism]", "Ag": "12 Mg (4 at 2.84 to 2.87 and 8 at 3.23 to 3.27 Å) [cuboctahedron]"}, "lowest_mixture_of_other_formulas": [{"formula": "Mg3Pt", "space_group": "P6_3cm", "share_of_atoms": 0.727, "formation_energy_eV_per_atom": -0.62, "structure_is_from": "the Materials Project"}, {"formula": "Mg2Ag", "space_group": "Fd-3m", "share_of_atoms": 0.273, "formation_energy_eV_per_atom": -0.16, "structure_is_from": "Alexandria"}], "energy_above_that_mixture_meV_per_atom": 89}, "structure": {"cell": {"a": 8.011, "b": 11.667, "c": 4.921, "beta": 104}, "sites": [["Mg", "4g", 0, 0.2432, 0], ["Mg", "4i", 0.3692, 0, 0.1812], ["Mg", "8j", 0.1909, 0.1299, 0.5807], ["Pt", "4h", 0, 0.3204, 0.5], ["Ag", "2a", 0, 0, 0]], "relaxed_in": "r²SCAN", "before_relaxation": {"source": "a calculated one from the Alexandria database", "space_group": "C2/m", "cell": {"a": 8.059, "b": 11.741, "c": 4.97, "beta": 103.82}, "sites": [["Mg", "4g", 0, 0.2439, 0], ["Mg", "4i", 0.3687, 0, 0.1821], ["Mg", "8j", 0.1915, 0.1297, 0.5844], ["Pt", "4h", 0, 0.3203, 0.5], ["Ag", "2a", 0, 0, 0]]}}, "notes_on_the_results": {"notes": ["No moments survive from a start with parallel spins."]}, "run_times": {"relaxation_and_ground_state": ["The learned potential PET-MAD, first guess at the structure, which DFT may not use (11 atoms): 18 s on 4 vCPUs (AMD EPYC).", "Our DFT code, r²SCAN single point, 2 runs (11 atoms): 15 s (175 k-points, light settings) and 19 s (45 k-points, spin-polarised) on 4 vCPUs (Intel Xeon).", "Our DFT code, r²SCAN single point, 2 runs (11 atoms): 11 s (441 k-points) and 11 s (175 k-points, spin-polarised, light settings) on 16 vCPUs (Intel Xeon).", "Our DFT code, r²SCAN relaxation, 2 runs (11 atoms): 11 s (441 k-points, 5 steps) and 23 s (200 k-points, 6 steps) on 16 vCPUs.", "Our DFT code, r²SCAN single point with band energies (11 atoms, 200 k-points, bands at 292 k-points): 8 s on 16 vCPUs (AMD EPYC).", "Our DFT code, r²SCAN single point with density of states (11 atoms, 96 k-points, 768-point k-mesh for the density of states): 10 s on 16 vCPUs (Intel Xeon).", "Our DFT code, r²SCAN+SOC single point with density of states (11 atoms, 96 k-points, 768-point k-mesh for the density of states): 44 s on 16 vCPUs (Intel Xeon).", "Together these used 35 vCPU-minutes."]}}